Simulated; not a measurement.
{"formula": "GePN3", "space_group": "P2_1", "property": "effective masses", "method": {"name": "r²SCAN without spin–orbit coupling or phonons, as the bare bands' conductivity masses, averaged over each edge's carriers at 300 K", "program": "The DFT code and BoltzTraP2 26.3.1", "known_error": "In our tests against HSE06 with spin–orbit coupling, r²SCAN's mean masses were 8% off for the electrons of 12 semiconductors and 13% off for the holes of nine, which were mostly too light."}, "notes": ["A carrier's mass is the harmonic mean over directions.", "The distance to the next band is the least at one k-point, among the states within 0.1 eV of the edge.", "Coordinates of k are in the reciprocal axes of the conventional cell.", "The remaining notes are on the crystal's structure and ground state.", "The gap in r²SCAN is typically 20 to 30% too narrow, by our tests."], "values": {"electron_mass_mₑ": 0.55, "electron_masses_by_direction_mₑ": {"along b": 0.44, "at 2° from the normal to the bc plane": 0.56, "at 2° from c": 0.71}, "electron_density_of_states_mass_mₑ": 0.58, "effective_density_of_conduction_states_at_300_K_per_cm3": 1.1e+19, "conduction_bottom_at": "Γ", "distance_to_the_next_conduction_band_eV": 0.62, "hole_mass_mₑ": 2.5, "hole_masses_by_direction_mₑ": {"along b": 1.4, "at 3° from the normal to the ab plane": 2.8, "at 3° from a": 5.6}, "hole_density_of_states_mass_mₑ": 5.6, "effective_density_of_valence_states_at_300_K_per_cm3": 3.3e+20, "valence_top_at": "near k = (0, 0.38, 0)", "distance_to_the_next_valence_band_eV": 0.0}, "structure": {"cell": {"a": 5.356, "b": 4.762, "c": 5.384, "beta": 119.51}, "sites": [["Ge", "2a", 0.1813, 0, 0.1927], ["P", "2a", 0.4927, 0.511, 0.1578], ["N", "2a", 0.1746, 0.633, 0.0823], ["N", "2a", 0.2664, 0.0923, 0.5392], ["N", "2a", 0.4295, 0.1683, 0.0763]], "relaxed_in": "r²SCAN", "starting_structure": "a calculated one, made by putting other elements into a structure from the Materials Project or the Crystallography Open Database and relaxing it with the learned potential PET-OMat"}, "ground_state": {"method": "r²SCAN", "program": "dft", "energy_above_hull_meV_per_atom": 24, "magnetic_order": "none"}, "run_times": {"this_property": ["r²SCAN single point with band energies, 2 runs (10 atoms, 96 k-points): 10 s (bands at 1 k-point) and 17 s (bands at 144 k-points) on 4 vCPUs (AMD EPYC).", "r²SCAN single point with band energies, 4 runs (10 atoms, 96 k-points): from 7 s (bands at 255 k-points) to 13 s (bands at 289 k-points) on 16 vCPUs (AMD EPYC), summing to 38 s.", "BoltzTraP2, band interpolation and Boltzmann transport (10 atoms, 4 bands, 652 irreducible k-points): 8 s on 4 vCPUs (AMD EPYC).", "Together these used 12 vCPU-minutes."]}}